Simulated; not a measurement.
{"formula": "Cu2PdGeSe4", "space_group": "I-42m", "property": "optical response and colour of a metal", "method": {"name": "r²SCAN", "program": "dft", "known_error": "In our tests on 21 metals, its reflectance near 633 nm missed the measured one by 4 percentage points in the median, but by 19 to 28 in copper, TiN and AuAl₂, and in an earlier test by 38 in VN."}, "notes": ["The spectrum is that of independent particles, without local fields or spin–orbit coupling. The free electrons' damping isn't calculated, but taken as 0.1 eV. The transitions between bands are smeared by 0.1 eV, and their lifetimes, which would smooth peaks and dips, are left out.", "A reflectance is a flat surface's at normal incidence, and the colour is that of its mirror reflection in daylight. They and ε are means over polarisations. The film is free-standing and has that mean ε, and the sunlight is AM1.5G. The sphere is far smaller than the wavelength, and a value for a range is a mean over photon energy. The dip is the lowest clear local minimum from 390 to 750 nm, and its place is only rough.", "r²SCAN puts the filled d bands of Cu too high, so any transitions from them begin too low, in a true metal by some tenths of an eV.", "The lowest plasmon is taken as the first energy at which ε₁ rises through zero with an ε₂ under 2, or under 5 if that zero is sharp. The strongest peak of energy loss can lie far higher. Over 8 eV ε₁ often grazes zero, so the plasmon can be many eV wide, and another zero could have counted. Its energy hasn't been tested against measurement."], "structure": {"cell": {"a": 5.711, "c": 10.655}, "sites": [["Cu", "4d", 0, 0.5, 0.25], ["Pd", "2a", 0, 0, 0], ["Ge", "2b", 0, 0, 0.5], ["Se", "8i", 0.2438, 0.2438, 0.3704]], "relaxed_in": "r²SCAN", "starting_structure": "a calculated one from the Alexandria database"}, "values": {"unscreened_plasma_energy_of_free_electrons_eV": 2.67, "least_unscreened_plasma_energy_over_polarisations_eV": 2.5, "polarisation_of_plasmon_and_onset": "none, as they are those of the mean ε", "lowest_plasmon_eV": 16.66, "interband_onset_eV": null, "reflectance_percent": {"450 nm": 19, "550 nm": 22, "633 nm": 33, "650 nm": 34}, "permittivity_at_633_nm": {"ε1": 0.35, "ε2": 6.0}, "dip_in_reflectance": {"wavelength_nm": 450, "reflectance_percent": 19}, "interband_ε2": {"0.5 eV": 54, "0.75 eV": 16, "1 eV": 12, "1.25 eV": 6.5, "1.5 eV": 10, "2 eV": 5.5, "3 eV": 3.8, "5 eV": 6.2}, "colour_CIELAB": {"L*": 56, "a*": 8, "b*": 7, "C*": 10}, "sunlight_absorbed_by_an_opaque_piece_percent": 60, "daylight_through_a_10_nm_film_percent": 63, "width_of_hyperbolic_range_eV": 0.0, "absorption_of_a_small_sphere_in_water_um2_per_um3": {"400 to 700 nm": 19, "700 to 1350 nm": 14}, "mean_interband_ε2_from_800_to_2500_nm": 15}, "ground_state": {"method": "r²SCAN", "program": "dft", "energy_above_hull_meV_per_atom": 93, "magnetic_order": "none"}, "notes_on_the_results": {"notes": ["The free electrons' plasma energy is 2.67 eV (2.8 across c and 2.5 along c). The mean ε₁ first rises through zero at 1.29 eV, but with an ε₂ of 7.0 that is too damped to count as a plasmon. The lowest zero that is sharp, or has little loss, is the plasmon at 16.66 eV.", "Up to 8 eV, the mean ε₂ of the transitions between bands has local peaks of 10 at 1.5 eV, 9.6 at 4.1 eV, 7.1 at 5.2 eV and 7.9 at 7.5 eV. It is already over 1 at 0.3 eV, the lowest energy that is looked at, so no onset is given. A clear window, in which it stays under 1 just above the plasmon, is looked for only where the plasmon lies under 5 eV.", "Between 0.5 and 5 eV, a small sphere of it in water absorbs with its most prominent peak at 4.72 eV, where its cross-section for each volume is 50 μm² per μm³ and ε is 1.2 + 6.3i for the polarisation that absorbs most. The sphere's plasmon needs ε₁ near −3.5 and a small ε₂.", "From 1.48 eV to 1.85 eV, ε₁ is negative for one polarisation and positive for another, and that is the widest of several such stretches. But to count as hyperbolic it has to be larger in size than ε₂ in both, and no such range is 0.05 eV wide. Within that stretch it comes nearest at 1.59 eV, where ε is −1.1 + 9.5i across c and 1.1 + 10i along c."]}, "run_times": {"this_property": ["r²SCAN single point with independent-particle optics (8 atoms, 392 k-points, 196-point k-mesh for the optics, 123 bands, k·p interpolation between the k-points): 2.6 min on 4 vCPUs (Intel Xeon)."]}}